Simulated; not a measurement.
{"formula": "Ra2La2Fe4O11", "space_group": "Cmmm", "property": "band gap", "method": {"name": "HSE06, without phonons or spin–orbit coupling, but for the values that name the coupling", "program": "dft", "known_error": "In our tests on 44 magnetic insulators of 3d metals, HSE06 missed the measured gap, mostly an edge of absorption, by 0.7 eV on average, and was usually too wide."}, "notes": ["Whether the gap is direct is judged in the zone of the magnetic cell, which is twice as large as the crystal's primitive cell and folds its bands.", "Excitations within a partly filled d shell can absorb light far below this gap.", "That is with the moments along c, and is only an estimate, since a magnet's band edges may be other states in the two methods.", "The remaining notes are on the crystal's structure and ground state.", "Nearly all the compounds of Ra from which the hull is built are copies of like elements' compounds, so a missing competing phase is likelier than usual.", "r²SCAN+U can choose the wrong magnetic order, or give one to a crystal that really has none."], "values": {"band_gap_eV": 3.31, "gap_type": "indirect", "least_direct_gap_eV": 3.61, "band_gap_with_spin_orbit_eV": 3.31, "sizes_of_the_largest_moments_within_atomic_spheres_μB": {"Fe": 3.9}}, "structure": {"cell": {"a": 8.082, "b": 15.778, "c": 3.968}, "sites": [["Ra", "4e", 0.25, 0.25, 0], ["La", "4g", 0.2664, 0, 0], ["Fe", "4j", 0, 0.1271, 0.5], ["Fe", "4j", 0, 0.3777, 0.5], ["O", "2c", 0.5, 0, 0.5], ["O", "4i", 0, 0.0952, 0], ["O", "4i", 0, 0.3828, 0], ["O", "4j", 0, 0.2484, 0.5], ["O", "8q", 0.2395, 0.1057, 0.5]], "relaxed_in": "r²SCAN+U (U = 2.5 eV on Fe)", "starting_structure": "a guess, made by putting other elements into another crystal's structure, with its cell estimated from like compounds, by learned potentials and a fit to DFT's volumes"}, "ground_state": {"method": "r²SCAN+U", "program": "dft", "energy_above_hull_meV_per_atom": 0, "band_gap_eV": 2.29, "band_gap_with_spin_orbit_eV": 2.29, "magnetic_order": "antiferromagnetic"}, "notes_on_the_results": {"notes": ["Spin–orbit coupling doesn't change the gap in r²SCAN+U on this structure, and so is taken not to change HSE06's."]}, "run_times": {"this_property": ["HSE06 single point with band energies (38 atoms, 12 k-points, bands at 3 k-points, spin-polarised): 52 s on 32 vCPUs (Intel Xeon)."]}}